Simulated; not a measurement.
{"series": "A molecule breaks one of a surface atom's bonds (the etchant: HF; the surface: Ge(100)-(2×1), with one H on each dimer atom; the site: 1; the bond: to *Ge (a back bond); the atom's end groups: H; the atom's bonds to the solid: 3)", "what_changes": "the proton's relay", "about": "These values are gathered from the members' own records, and the series may have further members that aren't given here. A pair of members is compared in the methods that have both. The methods disagree on it if two put it in opposite orders, each by more than any stated margin, and it's otherwise too close to tell if one is within that margin. Signs are counted likewise. A percentage is null where the mean size is within the margin. Agreement between methods doesn't show that they're right.", "quantities": [{"quantity": "the barrier from the lowest earlier minimum on the surface to the saddle, in eV", "methods_and_checks": ["Plane-wave PAW DFT on slabs in VASP 6.6.1, with no zero-point terms. A learned potential proposed the structures, r²SCAN+rVV10 converged them, and any other method is a single point on those. Where 17 saddles from the same search were set against experiments, mostly for small molecules on silicon and metals, r²SCAN+rVV10's energy from the gas was off by 0.38 eV on average (70% of their mean size), and too low in 16. Against seven measured activation energies of eliminations from silanes, halodisilanes and germanes in the gas, r²SCAN+rVV10 with zero-point terms was off by 0.18 eV on average (8%), and missed our mark on the changes between like reactions (0.28 eV off, or about 100% of their mean size). On those molecules ωB97M-V (7%) and CCSD(T) (5%) met our marks. The highest step of one atom's removal didn't predict the measured activation energies of eight whole etches of Si and SiO₂, and missed our mark. Three of those, all by halogens or their atoms, had a stage for which no path to a stable product was found, and the other five were off by 0.8 eV on average (about 80%). These checks, and any counts of repeated searches, are from calculations in our DFT code, another code. The quickest 26 of 28 steps that were searched afresh in both codes had the same sort of outcome, though in one a search found only a part of the path. Their r²SCAN+rVV10 barriers and other energies differed by a mean 0.018 eV (under 2%), and by at most 0.05 eV but for two reaction energies (0.13 and 0.28 eV), whose searches probably found different products. The other 2 weren't compared. RPBE has no dispersion term, so can put a state that dispersion binds, as it does a large adsorbed molecule, far too high. The methods' agreement is therefore also counted without it. A value “on a cluster” is a hybrid's on the slab, corrected to the named method on a cluster that is cut from it, and so isn't independent of that hybrid's."], "members": [{"member": "H₂O", "r²SCAN+rVV10": 1.82, "HSE06-D3(BJ)": 1.95, "rev-vdW-DF2": 1.64, "RPBE": 1.67, "ωB97M-V on a cluster": 2.02}, {"member": "none", "r²SCAN+rVV10": 1.7, "HSE06-D3(BJ)": 1.85, "rev-vdW-DF2": 1.58, "RPBE": 1.67, "ωB97M-V on a cluster": 1.9}], "agreement": {"margin": 0.03, "all methods but RPBE and ωB97M-V on a cluster": {"on_each_member's_sign": {"agree": 2, "disagree": 0}, "on_each_pair's_order": {"agree": 1, "disagree": 0}}, "all methods": {"on_each_member's_sign": {"agree": 2, "disagree": 0}, "on_each_pair's_order": {"agree": 0, "disagree": 0, "too_close_to_tell": 1}}, "HSE06-D3(BJ) against r²SCAN+rVV10": {"on_each_member's_sign": {"agree": 2, "disagree": 0}, "on_each_pair's_order": {"agree": 1, "disagree": 0}, "mean_difference": 0.14, "mean_absolute_difference_as_percent_of_the_mean_size": 8.0, "mean_absolute_difference_in_changes_between_members_as_percent_of_their_mean_size": 16.7}, "rev-vdW-DF2 against r²SCAN+rVV10": {"on_each_member's_sign": {"agree": 2, "disagree": 0}, "on_each_pair's_order": {"agree": 1, "disagree": 0}, "mean_difference": -0.15, "mean_absolute_difference_as_percent_of_the_mean_size": 8.5, "mean_absolute_difference_in_changes_between_members_as_percent_of_their_mean_size": 50.0}, "RPBE against r²SCAN+rVV10": {"on_each_member's_sign": {"agree": 2, "disagree": 0}, "on_each_pair's_order": {"agree": 0, "disagree": 0, "too_close_to_tell": 1}, "mean_difference": -0.09, "mean_absolute_difference_as_percent_of_the_mean_size": 5.1, "mean_absolute_difference_in_changes_between_members_as_percent_of_their_mean_size": 100.0}, "ωB97M-V on a cluster against r²SCAN+rVV10": {"on_each_member's_sign": {"agree": 2, "disagree": 0}, "on_each_pair's_order": {"agree": 1, "disagree": 0}, "mean_difference": 0.2, "mean_absolute_difference_as_percent_of_the_mean_size": 11.4, "mean_absolute_difference_in_changes_between_members_as_percent_of_their_mean_size": 0.0}}}, {"quantity": "the largest rise on the whole way from the reactants to the products, any desorption included, in eV", "methods_and_checks": ["Plane-wave PAW DFT on slabs in VASP 6.6.1, with no zero-point terms. A learned potential proposed the structures, r²SCAN+rVV10 converged them, and any other method is a single point on those. Where 17 saddles from the same search were set against experiments, mostly for small molecules on silicon and metals, r²SCAN+rVV10's energy from the gas was off by 0.38 eV on average (70% of their mean size), and too low in 16. Against seven measured activation energies of eliminations from silanes, halodisilanes and germanes in the gas, r²SCAN+rVV10 with zero-point terms was off by 0.18 eV on average (8%), and missed our mark on the changes between like reactions (0.28 eV off, or about 100% of their mean size). On those molecules ωB97M-V (7%) and CCSD(T) (5%) met our marks. The highest step of one atom's removal didn't predict the measured activation energies of eight whole etches of Si and SiO₂, and missed our mark. Three of those, all by halogens or their atoms, had a stage for which no path to a stable product was found, and the other five were off by 0.8 eV on average (about 80%). These checks, and any counts of repeated searches, are from calculations in our DFT code, another code. The quickest 26 of 28 steps that were searched afresh in both codes had the same sort of outcome, though in one a search found only a part of the path. Their r²SCAN+rVV10 barriers and other energies differed by a mean 0.018 eV (under 2%), and by at most 0.05 eV but for two reaction energies (0.13 and 0.28 eV), whose searches probably found different products. The other 2 weren't compared. RPBE has no dispersion term, so can put a state that dispersion binds, as it does a large adsorbed molecule, far too high. The methods' agreement is therefore also counted without it. A value “on a cluster” is a hybrid's on the slab, corrected to the named method on a cluster that is cut from it, and so isn't independent of that hybrid's."], "members": [{"member": "H₂O", "r²SCAN+rVV10": 1.82, "HSE06-D3(BJ)": 1.95, "rev-vdW-DF2": 1.64, "RPBE": 1.67, "ωB97M-V on a cluster": 2.02}, {"member": "none", "r²SCAN+rVV10": 1.7, "HSE06-D3(BJ)": 1.85, "rev-vdW-DF2": 1.58, "RPBE": 1.67, "ωB97M-V on a cluster": 1.9}], "agreement": {"margin": 0.03, "all methods but RPBE and ωB97M-V on a cluster": {"on_each_member's_sign": {"agree": 2, "disagree": 0}, "on_each_pair's_order": {"agree": 1, "disagree": 0}}, "all methods": {"on_each_member's_sign": {"agree": 2, "disagree": 0}, "on_each_pair's_order": {"agree": 0, "disagree": 0, "too_close_to_tell": 1}}, "HSE06-D3(BJ) against r²SCAN+rVV10": {"on_each_member's_sign": {"agree": 2, "disagree": 0}, "on_each_pair's_order": {"agree": 1, "disagree": 0}, "mean_difference": 0.14, "mean_absolute_difference_as_percent_of_the_mean_size": 8.0, "mean_absolute_difference_in_changes_between_members_as_percent_of_their_mean_size": 16.7}, "rev-vdW-DF2 against r²SCAN+rVV10": {"on_each_member's_sign": {"agree": 2, "disagree": 0}, "on_each_pair's_order": {"agree": 1, "disagree": 0}, "mean_difference": -0.15, "mean_absolute_difference_as_percent_of_the_mean_size": 8.5, "mean_absolute_difference_in_changes_between_members_as_percent_of_their_mean_size": 50.0}, "RPBE against r²SCAN+rVV10": {"on_each_member's_sign": {"agree": 2, "disagree": 0}, "on_each_pair's_order": {"agree": 0, "disagree": 0, "too_close_to_tell": 1}, "mean_difference": -0.09, "mean_absolute_difference_as_percent_of_the_mean_size": 5.1, "mean_absolute_difference_in_changes_between_members_as_percent_of_their_mean_size": 100.0}, "ωB97M-V on a cluster against r²SCAN+rVV10": {"on_each_member's_sign": {"agree": 2, "disagree": 0}, "on_each_pair's_order": {"agree": 1, "disagree": 0}, "mean_difference": 0.2, "mean_absolute_difference_as_percent_of_the_mean_size": 11.4, "mean_absolute_difference_in_changes_between_members_as_percent_of_their_mean_size": 0.0}}}, {"quantity": "the saddle's energy from the gas, in eV", "methods_and_checks": ["Plane-wave PAW DFT on slabs in VASP 6.6.1, with no zero-point terms. A learned potential proposed the structures, r²SCAN+rVV10 converged them, and any other method is a single point on those. Where 17 saddles from the same search were set against experiments, mostly for small molecules on silicon and metals, r²SCAN+rVV10's energy from the gas was off by 0.38 eV on average (70% of their mean size), and too low in 16. Against seven measured activation energies of eliminations from silanes, halodisilanes and germanes in the gas, r²SCAN+rVV10 with zero-point terms was off by 0.18 eV on average (8%), and missed our mark on the changes between like reactions (0.28 eV off, or about 100% of their mean size). On those molecules ωB97M-V (7%) and CCSD(T) (5%) met our marks. The highest step of one atom's removal didn't predict the measured activation energies of eight whole etches of Si and SiO₂, and missed our mark. Three of those, all by halogens or their atoms, had a stage for which no path to a stable product was found, and the other five were off by 0.8 eV on average (about 80%). These checks, and any counts of repeated searches, are from calculations in our DFT code, another code. The quickest 26 of 28 steps that were searched afresh in both codes had the same sort of outcome, though in one a search found only a part of the path. Their r²SCAN+rVV10 barriers and other energies differed by a mean 0.018 eV (under 2%), and by at most 0.05 eV but for two reaction energies (0.13 and 0.28 eV), whose searches probably found different products. The other 2 weren't compared. RPBE has no dispersion term, so can put a state that dispersion binds, as it does a large adsorbed molecule, far too high. The methods' agreement is therefore also counted without it. A value “on a cluster” is a hybrid's on the slab, corrected to the named method on a cluster that is cut from it, and so isn't independent of that hybrid's."], "members": [{"member": "H₂O", "r²SCAN+rVV10": 0.97, "HSE06-D3(BJ)": 1.23, "rev-vdW-DF2": 0.91, "RPBE": 1.66, "ωB97M-V on a cluster": 1.3}, {"member": "none", "r²SCAN+rVV10": 1.46, "HSE06-D3(BJ)": 1.65, "rev-vdW-DF2": 1.37, "RPBE": 1.68, "ωB97M-V on a cluster": 1.7}], "agreement": {"margin": 0.03, "all methods but RPBE and ωB97M-V on a cluster": {"on_each_member's_sign": {"agree": 2, "disagree": 0}, "on_each_pair's_order": {"agree": 1, "disagree": 0}}, "all methods": {"on_each_member's_sign": {"agree": 2, "disagree": 0}, "on_each_pair's_order": {"agree": 0, "disagree": 0, "too_close_to_tell": 1}}, "HSE06-D3(BJ) against r²SCAN+rVV10": {"on_each_member's_sign": {"agree": 2, "disagree": 0}, "on_each_pair's_order": {"agree": 1, "disagree": 0}, "mean_difference": 0.225, "mean_absolute_difference_as_percent_of_the_mean_size": 18.5, "mean_absolute_difference_in_changes_between_members_as_percent_of_their_mean_size": 14.3}, "rev-vdW-DF2 against r²SCAN+rVV10": {"on_each_member's_sign": {"agree": 2, "disagree": 0}, "on_each_pair's_order": {"agree": 1, "disagree": 0}, "mean_difference": -0.075, "mean_absolute_difference_as_percent_of_the_mean_size": 6.2, "mean_absolute_difference_in_changes_between_members_as_percent_of_their_mean_size": 6.1}, "RPBE against r²SCAN+rVV10": {"on_each_member's_sign": {"agree": 2, "disagree": 0}, "on_each_pair's_order": {"agree": 0, "disagree": 0, "too_close_to_tell": 1}, "mean_difference": 0.455, "mean_absolute_difference_as_percent_of_the_mean_size": 37.4, "mean_absolute_difference_in_changes_between_members_as_percent_of_their_mean_size": 95.9}, "ωB97M-V on a cluster against r²SCAN+rVV10": {"on_each_member's_sign": {"agree": 2, "disagree": 0}, "on_each_pair's_order": {"agree": 1, "disagree": 0}, "mean_difference": 0.285, "mean_absolute_difference_as_percent_of_the_mean_size": 23.5, "mean_absolute_difference_in_changes_between_members_as_percent_of_their_mean_size": 18.4}}}, {"quantity": "the adsorption energy, in eV", "methods_and_checks": ["Plane-wave PAW DFT on slabs in VASP 6.6.1, with no zero-point terms. A learned potential proposed the structures, r²SCAN+rVV10 converged them, and any other method is a single point on those. Where 17 saddles from the same search were set against experiments, mostly for small molecules on silicon and metals, r²SCAN+rVV10's energy from the gas was off by 0.38 eV on average (70% of their mean size), and too low in 16. Against seven measured activation energies of eliminations from silanes, halodisilanes and germanes in the gas, r²SCAN+rVV10 with zero-point terms was off by 0.18 eV on average (8%), and missed our mark on the changes between like reactions (0.28 eV off, or about 100% of their mean size). On those molecules ωB97M-V (7%) and CCSD(T) (5%) met our marks. The highest step of one atom's removal didn't predict the measured activation energies of eight whole etches of Si and SiO₂, and missed our mark. Three of those, all by halogens or their atoms, had a stage for which no path to a stable product was found, and the other five were off by 0.8 eV on average (about 80%). These checks, and any counts of repeated searches, are from calculations in our DFT code, another code. The quickest 26 of 28 steps that were searched afresh in both codes had the same sort of outcome, though in one a search found only a part of the path. Their r²SCAN+rVV10 barriers and other energies differed by a mean 0.018 eV (under 2%), and by at most 0.05 eV but for two reaction energies (0.13 and 0.28 eV), whose searches probably found different products. The other 2 weren't compared. RPBE has no dispersion term, so can put a state that dispersion binds, as it does a large adsorbed molecule, far too high. The methods' agreement is therefore also counted without it. A value “on a cluster” is a hybrid's on the slab, corrected to the named method on a cluster that is cut from it, and so isn't independent of that hybrid's."], "members": [{"member": "H₂O", "r²SCAN+rVV10": -0.85, "HSE06-D3(BJ)": -0.72, "rev-vdW-DF2": -0.73, "RPBE": -0.01, "ωB97M-V on a cluster": -0.72}, {"member": "none", "r²SCAN+rVV10": -0.24, "HSE06-D3(BJ)": -0.2, "rev-vdW-DF2": -0.21, "RPBE": 0.02, "ωB97M-V on a cluster": -0.2}], "agreement": {"margin": 0.03, "all methods but RPBE and ωB97M-V on a cluster": {"on_each_member's_sign": {"agree": 2, "disagree": 0}, "on_each_pair's_order": {"agree": 1, "disagree": 0}}, "all methods": {"on_each_member's_sign": {"agree": 0, "disagree": 0, "too_close_to_tell": 2}, "on_each_pair's_order": {"agree": 0, "disagree": 0, "too_close_to_tell": 1}}, "HSE06-D3(BJ) against r²SCAN+rVV10": {"on_each_member's_sign": {"agree": 2, "disagree": 0}, "on_each_pair's_order": {"agree": 1, "disagree": 0}, "mean_difference": 0.085, "mean_absolute_difference_as_percent_of_the_mean_size": 15.6, "mean_absolute_difference_in_changes_between_members_as_percent_of_their_mean_size": 14.8}, "rev-vdW-DF2 against r²SCAN+rVV10": {"on_each_member's_sign": {"agree": 2, "disagree": 0}, "on_each_pair's_order": {"agree": 1, "disagree": 0}, "mean_difference": 0.075, "mean_absolute_difference_as_percent_of_the_mean_size": 13.8, "mean_absolute_difference_in_changes_between_members_as_percent_of_their_mean_size": 14.8}, "RPBE against r²SCAN+rVV10": {"on_each_member's_sign": {"agree": 0, "disagree": 0, "too_close_to_tell": 2}, "on_each_pair's_order": {"agree": 0, "disagree": 0, "too_close_to_tell": 1}, "mean_difference": 0.55, "mean_absolute_difference_as_percent_of_the_mean_size": 100.9, "mean_absolute_difference_in_changes_between_members_as_percent_of_their_mean_size": 95.1}, "ωB97M-V on a cluster against r²SCAN+rVV10": {"on_each_member's_sign": {"agree": 2, "disagree": 0}, "on_each_pair's_order": {"agree": 1, "disagree": 0}, "mean_difference": 0.085, "mean_absolute_difference_as_percent_of_the_mean_size": 15.6, "mean_absolute_difference_in_changes_between_members_as_percent_of_their_mean_size": 14.8}}}, {"quantity": "the reaction energy, in eV", "methods_and_checks": ["Plane-wave PAW DFT on slabs in VASP 6.6.1, with no zero-point terms. A learned potential proposed the structures, r²SCAN+rVV10 converged them, and any other method is a single point on those. Where 17 saddles from the same search were set against experiments, mostly for small molecules on silicon and metals, r²SCAN+rVV10's energy from the gas was off by 0.38 eV on average (70% of their mean size), and too low in 16. Against seven measured activation energies of eliminations from silanes, halodisilanes and germanes in the gas, r²SCAN+rVV10 with zero-point terms was off by 0.18 eV on average (8%), and missed our mark on the changes between like reactions (0.28 eV off, or about 100% of their mean size). On those molecules ωB97M-V (7%) and CCSD(T) (5%) met our marks. The highest step of one atom's removal didn't predict the measured activation energies of eight whole etches of Si and SiO₂, and missed our mark. Three of those, all by halogens or their atoms, had a stage for which no path to a stable product was found, and the other five were off by 0.8 eV on average (about 80%). These checks, and any counts of repeated searches, are from calculations in our DFT code, another code. The quickest 26 of 28 steps that were searched afresh in both codes had the same sort of outcome, though in one a search found only a part of the path. Their r²SCAN+rVV10 barriers and other energies differed by a mean 0.018 eV (under 2%), and by at most 0.05 eV but for two reaction energies (0.13 and 0.28 eV), whose searches probably found different products. The other 2 weren't compared. RPBE has no dispersion term, so can put a state that dispersion binds, as it does a large adsorbed molecule, far too high. The methods' agreement is therefore also counted without it. A value “on a cluster” is a hybrid's on the slab, corrected to the named method on a cluster that is cut from it, and so isn't independent of that hybrid's. A relay comes back unchanged, so it can't change this energy. Any differences here only show which forms of the surface and the product each case's search found."], "members": [{"member": "H₂O", "note": "It's to the lowest product found. The path's own is +0.36 eV in r²SCAN+rVV10. ", "r²SCAN+rVV10": 0.17, "HSE06-D3(BJ)": 0.37, "rev-vdW-DF2": 0.23, "RPBE": 0.54}, {"member": "none", "note": "It's to the lowest product found. The path's own is +0.36 eV in r²SCAN+rVV10. ", "r²SCAN+rVV10": 0.17, "HSE06-D3(BJ)": 0.37, "rev-vdW-DF2": 0.23, "RPBE": 0.54}], "agreement": {"margin": 0.03, "all methods but RPBE": {"on_each_member's_sign": {"agree": 2, "disagree": 0}, "on_each_pair's_order": {"agree": 0, "disagree": 0, "too_close_to_tell": 1}}, "all methods": {"on_each_member's_sign": {"agree": 2, "disagree": 0}, "on_each_pair's_order": {"agree": 0, "disagree": 0, "too_close_to_tell": 1}}, "HSE06-D3(BJ) against r²SCAN+rVV10": {"on_each_member's_sign": {"agree": 2, "disagree": 0}, "on_each_pair's_order": {"agree": 0, "disagree": 0, "too_close_to_tell": 1}, "mean_difference": 0.2, "mean_absolute_difference_as_percent_of_the_mean_size": 117.6, "mean_absolute_difference_in_changes_between_members_as_percent_of_their_mean_size": null}, "rev-vdW-DF2 against r²SCAN+rVV10": {"on_each_member's_sign": {"agree": 2, "disagree": 0}, "on_each_pair's_order": {"agree": 0, "disagree": 0, "too_close_to_tell": 1}, "mean_difference": 0.06, "mean_absolute_difference_as_percent_of_the_mean_size": 35.3, "mean_absolute_difference_in_changes_between_members_as_percent_of_their_mean_size": null}, "RPBE against r²SCAN+rVV10": {"on_each_member's_sign": {"agree": 2, "disagree": 0}, "on_each_pair's_order": {"agree": 0, "disagree": 0, "too_close_to_tell": 1}, "mean_difference": 0.37, "mean_absolute_difference_as_percent_of_the_mean_size": 217.6, "mean_absolute_difference_in_changes_between_members_as_percent_of_their_mean_size": null}}}]}